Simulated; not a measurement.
{"formula": "Pd5Te", "space_group": "C2/m", "property": "surface energy and work function", "of": {"face": "(0 0 1)", "terminations": ["Te, with Pd at 0.83 Å beneath it as cut", "Pd, with Pd at 0.58 Å and Pd at 1.50 Å beneath it as cut"]}, "method": {"name": "r²SCAN on a slab", "program": "dft", "known_error": "In our r²SCAN tests, work functions were 0.2 eV too low on average and up to 0.7 (37 faces of 16 crystals), and five elements' mean surface energies within 21% of measurement; compounds' are untested."}, "notes": ["The surface stress is rough: in our test on one face of a metal, it went from 0.8 to 1.9 N/m with the mesh and the thickness.", "The cut breaks 24.0 Pd–Pd (2.80 to 3.02 Å) and 19.2 Pd–Te (2.59 to 2.74 Å) bonds per nm², for the two new faces together.", "The slab's two sides differ, so its energy and stress are their means, and any pair of numbers is in the order of the terminations.", "The slab is bare and stoichiometric. A learned potential (PET-OMat) chose its cut and starting positions, from which r²SCAN relaxed it, with its middle held. A reconstruction may have been missed, and no other thickness was tried.", "The values leave out spin–orbit coupling."], "caution": "The crystal's structure or ground state is in some doubt; see the notes after the results.", "structure": {"cell": {"a": 9.335, "b": 4.458, "c": 5.48, "beta": 121.8}, "sites": [["Pd", "2a", 0, 0, 0], ["Pd", "4i", 0.3185, 0, 0.6792], ["Pd", "4i", 0.3488, 0, 0.1968], ["Te", "2c", 0, 0, 0.5]], "relaxed_in": "r²SCAN", "starting_structure": "a calculated one from the Alexandria database", "slab": {"atoms": 18, "thickness_A": 14.0, "surface_cell": {"a": 4.46, "b": 5.17, "gamma": 115.5}}}, "values": {"mean_surface_energy_J_per_m2": 1.23, "work_function_eV": [4.69, 4.83], "mean_tensile_surface_stress_averaged_over_directions_N_per_m": 2.0, "outer_atoms_move_out_from_slab_middle_A": [{"Te": -0.2}, {"Pd": -0.24}]}, "ground_state": {"method": "r²SCAN", "program": "dft", "energy_above_hull_meV_per_atom": 21, "magnetic_order": "none"}, "notes_on_the_results": {"notes": ["Another cut of this face gives 1.17 J/m².", "The remaining notes are on the crystal's structure and ground state.", "The crystal lies 21 meV per atom above another structure of this formula, one built by analogy with a form of Pd₅As, in space group C2/m too but with its atoms arranged differently."]}, "run_times": {"this_property": ["The learned potential PET-OMat, first guess at the structure, which DFT may not use (6 atoms): 8 s on 4 vCPUs (AMD EPYC).", "The learned potential PET-OMat, screening and relaxations of candidate slabs, 4 runs (at most 112 atoms): from 39 s (1 face) to 4.5 min (15 faces) on 16 vCPUs, summing to 6.8 min.", "r²SCAN relaxation in a fixed cell, 4 runs (cell with vacuum, 4 steps): from 54 s (18 atoms, 81 k-points) to 2.4 min (36 atoms, 35 k-points) on 16 vCPUs (Intel Xeon), summing to 5.9 min.", "r²SCAN single point, 8 runs: from 26 s (6 atoms, 2,100 k-points) to 3.5 min (36 atoms, 77 k-points, cell with vacuum) on 16 vCPUs, summing to 9.3 min.", "Together these used 5.9 vCPU-hours.", "These runs were for 4 cuts of its faces together."]}}